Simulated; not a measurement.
{"material": "amorphous Ge₂₇In₁₅Te₅₈", "nominal_atomic_percent": {"Ge": 27.0, "In": 15.0, "Te": 58.0}, "how_its_cells_were_made": "A learned potential (a NEP) cooled 6 melts of about 100 atoms (starting temperature 1200 K) at 0.7 to 2.1 K/ps, under 0.3 GPa, and another, PET-MAD, annealed them. VASP, in r²SCAN+rVV10 without spin, then relaxed each glass's atoms and volume at 0 K. The melts were cooled under a load, which was chosen to bring six trial glasses near their measured densities. So fast a quench leaves more disorder than a real glass has, and the composition may really crystallise or unmix.", "cell": "Number 3 of 6. One cell's values scatter about the glass's.", "atoms_in_the_cell": {"Ge": 26, "In": 14, "Te": 56}, "structure": {"method": "A learned potential's quench, last relaxed in r²SCAN+rVV10 by our DFT code.", "cubic_cell_side_angstrom": 14.537, "positions_angstrom": {"Ge": [[0.21, 8.89, 11.82], [12.04, 7.6, 14.49], [6.0, 5.11, 10.59], [0.95, 2.58, 14.16], [8.35, 8.65, 3.41], [1.23, 0.21, 3.35], [14.35, 0.92, 12.54], [2.44, 0.52, 7.34], [12.96, 3.76, 2.4], [12.95, 3.92, 11.56], [7.74, 9.34, 6.71], [9.3, 3.67, 8.51], [4.9, 11.88, 6.96], [2.5, 1.77, 9.75], [6.11, 11.32, 2.79], [8.99, 4.76, 2.97], [9.36, 14.11, 1.17], [10.8, 6.03, 4.69], [10.59, 1.03, 10.5], [11.11, 11.4, 6.29], [1.48, 12.67, 10.82], [4.0, 8.85, 4.97], [6.4, 1.95, 0.92], [0.39, 6.47, 4.13], [13.92, 5.59, 6.45], [1.79, 5.81, 12.46]], "In": [[13.53, 8.9, 8.54], [3.27, 14.0, 13.84], [8.2, 0.15, 5.54], [0.2, 10.18, 5.06], [5.6, 3.51, 6.47], [9.17, 4.44, 13.91], [7.02, 11.99, 13.69], [8.16, 8.4, 11.41], [12.47, 11.68, 2.53], [8.5, 12.38, 9.28], [3.93, 8.99, 13.57], [5.61, 5.74, 0.41], [2.71, 6.2, 8.19], [1.85, 3.19, 5.46]], "Te": [[10.59, 13.05, 10.97], [13.57, 1.0, 1.88], [9.03, 11.21, 1.03], [8.14, 1.77, 10.14], [7.99, 7.02, 5.63], [5.22, 3.01, 9.21], [6.25, 4.43, 2.83], [11.67, 2.27, 8.46], [1.17, 3.81, 8.21], [6.66, 8.18, 13.82], [1.26, 4.25, 2.88], [0.01, 0.51, 9.96], [0.16, 0.72, 5.83], [4.4, 11.54, 0.38], [12.71, 7.01, 2.72], [11.77, 7.02, 7.33], [6.48, 3.77, 13.07], [2.57, 9.95, 11.28], [12.95, 10.5, 10.86], [2.49, 12.42, 7.81], [5.46, 9.5, 7.97], [7.48, 0.19, 13.53], [9.77, 9.98, 8.29], [2.73, 3.31, 12.3], [4.0, 11.8, 4.48], [2.95, 6.65, 0.4], [1.61, 8.74, 7.5], [8.08, 11.12, 4.86], [4.06, 5.76, 5.73], [1.8, 8.59, 3.24], [11.57, 14.22, 3.39], [11.79, 9.57, 4.36], [9.99, 2.75, 1.46], [0.54, 13.09, 13.53], [3.79, 1.38, 1.23], [11.02, 7.85, 11.57], [13.56, 11.63, 7.24], [4.11, 1.36, 5.28], [5.66, 8.56, 2.78], [7.68, 6.65, 9.26], [3.96, 6.76, 10.7], [9.3, 6.72, 1.05], [10.43, 5.03, 11.45], [11.78, 10.45, 0.02], [8.35, 3.01, 5.95], [6.77, 10.89, 11.1], [0.73, 12.1, 2.85], [12.28, 3.76, 5.19], [6.51, 13.85, 7.83], [7.2, 14.43, 2.86], [13.82, 4.77, 14.0], [11.75, 1.63, 12.79], [10.64, 13.97, 6.8], [0.01, 9.02, 14.41], [14.31, 6.66, 10.48], [3.91, 13.91, 11.15]]}}, "density": {"method": "The volume that VASP's r²SCAN+rVV10 gave after the learned potential's quench.", "known_error": "It was about 4% under the measured density in 32 chalcogenide glasses and films.", "g_per_cm3": 5.75}, "thermal_conductivity": {"method": "Calculated by the harmonic theory of Allen and Feldman, in r²SCAN+rVV10 without spin, by our plane-wave PAW DFT code. That relaxed the cell's atoms again at its volume, to 0.003 eV/Å, and found its force constants by perturbation theory, at 300 eV and Γ. They were interpolated to 4×4×4 wavevectors. The long-ranged forces of the Born charges are left out in this cell, where the filled and empty levels at that k-point, which may be a defect's, lie within 0.5 eV, and the levels there are smeared by 0.05 eV. A mode's diffusivity sums its couplings to the others by the heat flux, and we gave that sum's delta function a Gaussian's standard deviation of 0.32 meV, which is four spacings of the lower half of the modes. The modes have Bose–Einstein statistics, and the structure is frozen at every temperature. Anharmonicity, the long free paths of sound waves, any electrons' heat and a film's interfaces are left out.", "known_error": "It usually reads low, and it failed its check on changes. For about 35 chalcogenide glasses and films at room temperature, it gave a median of about 0.75 of the measured value, and 0.6 to 1.15 for eight in ten. Most bulk selenides read about 0.7, as did Ge₂Sb₂Te₅, the best-measured film, while one laboratory's films and two Te-rich glasses mostly read high. It followed the changes among bulk Ge–Ga–Se glasses, but among like tellurides it did worse than assuming none. Other temperatures are unchecked, and many such glasses soften or crystallise below 600 K.", "at_300_k_w_per_m_k": 0.162, "along_x_y_and_z_at_300_k_w_per_m_k": [0.157, 0.171, 0.158], "by_temperature_w_per_m_k": {"100 K": 0.152, "150 K": 0.158, "200 K": 0.16, "250 K": 0.161, "300 K": 0.162, "400 K": 0.163, "500 K": 0.163, "600 K": 0.163}}, "notes_on_the_results": {"remarks": ["3 of the 6 melts showed Bragg peaks at first, and ended amorphous only when cooled again, faster."]}, "run_times": ["r²SCAN+rVV10 relaxation, perturbation theory and Allen–Feldman sums in our DFT code (96 atoms): 950 s on 16 vCPUs (AMD EPYC)."]}